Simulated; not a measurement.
{"formula": "C12H20N2O5", "space_group": "P-1", "property": "refractive index and optical absorption", "method": {"name": "r²SCAN+rVV10 by independent particles, moved to HSE06's gap, without excitons, local fields, phonons or spin–orbit coupling", "program": "dft", "known_error": "In our tests on three crystals of molecules or rare-gas atoms the refractive index was 6 to 9% too high, partly because their relaxed cells are denser than the measured ones."}, "notes": ["Local fields, which are strong in a molecule or a molecular ion, would lower the index most along its bonds, and can halve the birefringence, though they hardly changed a carbonate's.", "The onsets rest on HSE06's gap, which is too narrow in such crystals, and leave out excitons, which lower a real edge and so take back much of that error, or reverse it. In our two tests, that gap lay 0.3 and 0.4 eV above the measured edge of absorption.", "Coordinates of k are in the reciprocal axes of the conventional cell."], "caution": "The crystal's structure or ground state is in some doubt; see the notes after the results.", "values": {"refractive_index_at_long_wavelengths": 1.82, "electronic_permittivity": 3.33, "refractive_index_at_589_nm": 2.0, "refractive_index_at_589_nm_by_polarisation": {"at 47° from a": 1.64, "at 14° from b": 1.73, "at 44° from a": 2.51}, "birefringence_at_long_wavelengths": 0.579, "birefringence_at_589_nm": 0.872, "abbe_number": null, "onset_of_direct_absorption_at_1_per_μm_eV": 2.39, "onset_above_band_gap_eV": 0.03, "onset_of_direct_absorption_at_10_per_μm_eV": 2.98, "direct_absorption_at_589_nm_per_μm": 0, "efficiency_of_an_ideal_solar_cell_0.5_μm_thick_by_direct_absorption_percent": 13.9}, "structure": {"cell": {"a": 4.797, "b": 11.391, "c": 11.389, "alpha": 82.84, "beta": 91.94, "gamma": 80.9}, "sites": [["C", "2i", 0.0096, 0.3804, 0.2352], ["C", "2i", -0.0136, 0.8569, 0.4611], ["C", "2i", 0.0518, 0.6178, 0.2886], ["C", "2i", 0.1288, 0.4485, 0.646], ["C", "2i", 0.1435, 0.5739, 0.6748], ["C", "2i", 0.1825, 0.4479, 0.1687], ["C", "2i", 0.2037, 0.5715, 0.1992], ["C", "2i", 0.2791, 0.8402, 0.9427], ["C", "2i", 0.2613, 0.8495, 0.074], ["C", "2i", 0.2997, 0.8297, 0.4945], ["C", "2i", 0.3679, 0.7518, 0.6134], ["C", "2i", 0.4493, 0.7446, 0.1495], ["H", "2i", -0.0012, 0.709, 0.7854], ["H", "2i", 0.1031, 0.2264, 0.5319], ["H", "2i", 0.0409, 0.8547, 0.0979], ["H", "2i", 0.0564, 0.7087, 0.3063], ["H", "2i", 0.1221, 0.0861, 0.4781], ["H", "2i", 0.1609, 0.9208, 0.89], ["H", "2i", 0.1861, 0.7631, 0.9216], ["H", "2i", 0.2537, 0.0491, 0.675], ["H", "2i", 0.2475, 0.7913, 0.6822], ["H", "2i", 0.3326, 0.9319, 0.0938], ["H", "2i", 0.2388, 0.9917, 0.3002], ["H", "2i", 0.3327, 0.2565, 0.875], ["H", "2i", 0.3839, 0.9125, 0.4998], ["H", "2i", 0.4154, 0.585, 0.5466], ["H", "2i", 0.4117, 0.7842, 0.4266], ["H", "2i", 0.4084, 0.2536, 0.3612], ["H", "2i", 0.4429, 0.7558, 0.2431], ["H", "2i", 0.3685, 0.2601, 0.0891], ["H", "2i", 0.4731, 0.583, 0.0699], ["H", "2i", 0.3955, 0.0822, 0.2196], ["O", "2i", -0.0525, 0.9156, 0.3417], ["O", "2i", 0.279, 0.4107, 0.5672], ["O", "2i", 0.3253, 0.4108, 0.086], ["O", "2i", 0.5657, 0.8269, 0.9087], ["O", "2i", 0.4105, 0.028, 0.2945], ["N", "2i", 0.3124, 0.6309, 0.6083], ["N", "2i", 0.3798, 0.6276, 0.1343]], "relaxed_in": "r²SCAN+rVV10", "starting_structure": "a measured one from the Crystallography Open Database"}, "ground_state": {"method": "r²SCAN+rVV10", "program": "dft", "energy_above_hull_meV_per_atom": 154, "magnetic_order": "none"}, "notes_on_the_results": {"notes": ["Every transition is moved up by 0.69 eV, which makes the least direct gap 2.39 eV, as in HSE06. The band gap in HSE06 is 2.36 eV, and without phonons nothing is absorbed between the two.", "The transition across r²SCAN+rVV10's least direct gap, at a point near k = (0.31, 0.54, 0.26), is weak: its Kane energy 2|p|²/m is 0.13 eV, as a mean over polarisations. That is summed over the 2 transitions within about 0.03 eV of the lowest. The first transition at that point whose mean Kane energy is 1 eV or more lies 0.66 eV higher.", "Some polarisation reaches 1 per μm at 2.39 eV, and each has done so by 3.85 eV. But they don't all reach it at once until 5.39 eV.", "Up to 9 eV, the mean ε₂, smoothed by 0.1 eV, has peaks of 0.87 at 2.5 eV, 4.9 at 3.2 eV, 1.6 at 5.5 eV and 3.7 at 6.0 eV.", "The mean index rises by 0.0260 from 656 to 486 nm, for an Abbe number of 38.5, which doesn't count, since the crystal absorbs at or near those wavelengths.", "Sunlight (AM1.5G) offers 8.0 mA/cm² above the band gap of 2.36 eV, of which a film 500 nm thick on a mirror, with no reflection at its front, absorbs 7.3. With only the radiative loss of a perfect absorber with that gap, a film's efficiency would be 13.9%.", "The remaining notes are on the crystal's structure and ground state.", "The crystal's relaxation moved far from the starting structure.", "Its volume ends 9% smaller than in the measured structure from which it began. The calculation leaves out thermal and zero-point expansion.", "In our tests on crystals of molecules, so narrow a gap in r²SCAN+rVV10 was typically 25 to 40% narrower than HSE06's, which may itself be too narrow."]}, "run_times": {"this_property": ["HSE06 single point with band energies (78 atoms, 20 k-points, bands at 9 k-points): 84 s on 32 vCPUs (Intel Xeon).", "r²SCAN+rVV10 single point with independent-particle optics (78 atoms, 32 k-points, 273 bands, k·p interpolation between the k-points): 2.2 min on 16 vCPUs (Intel Xeon).", "r²SCAN+rVV10 single point with independent-particle optics (78 atoms, 32 k-points, 1 k-point for the optics, 96 empty bands): 62 s on 16 vCPUs (Intel Xeon).", "Together these used 97 vCPU-minutes."]}}